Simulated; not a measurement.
{"formula": "PbSe2", "space_group": "Pa-3", "property": "lattice thermal conductivity", "of": {"temperature_K": 300}, "method": {"name": "the phonons' Boltzmann equation with three-phonon, four-phonon and isotope scattering, and wave-like tunnelling between branches, on forces from r²SCAN+rVV10", "program": "The DFT code, phono3py 4.13 and FourPhonon 1.3, with our own scripts for the force constants", "known_error": "In our tests near 300 K, some in PBEsol, crystals that were too anharmonic for this method or had imaginary modes came out at 0.3 to 4 times the measured value."}, "notes": ["Wavevectors q are in the reciprocal axes of the conventional cell.", "The vibrations are calculated without spin–orbit coupling, which can shift them with such heavy atoms.", "The remaining notes are on the crystal's structure and ground state.", "The ground state's two gaps alone don't show whether spin–orbit coupling has inverted the bands.", "Without spin–orbit coupling, the gap in r²SCAN+rVV10 of a compound of Pb, Bi or Po can be far wider than the real one, as it is in PbTe and Bi₂Te₃.", "With spin–orbit coupling a gap in r²SCAN+rVV10 is usually too narrow, unless the bands are inverted, so it needn't be nearer the real one than the gap without."], "caution": "Some of these results are doubtful; see the notes after them.", "values": {"conductivity_W_per_m_K": null}, "structure": {"cell": {"a": 7.179}, "sites": [["Pb", "4a", 0, 0, 0], ["Se", "8c", 0.4048, 0.4048, 0.4048]], "relaxed_in": "r²SCAN+rVV10", "starting_structure": "a calculated one from the Open Quantum Materials Database"}, "ground_state": {"method": "r²SCAN+rVV10", "program": "dft", "energy_above_hull_meV_per_atom": 67, "magnetic_order": "none"}, "notes_on_the_results": {"notes": ["The conductivity isn't settled, since at 300 K the calculated widths of its phonons are on average 14.3% of their frequencies, and we trust this perturbation theory only up to 8%. The fitted force constants give no imaginary phonon.", "The solution itself came to 0.40 W/(m K), as a mean over directions. That and the figures below may be far off, and count as no values. In our tests, crystals that were too anharmonic mostly came out at 0.4 to 0.9 times their measured conductivities, but CuI at 4 times. The force constants were fitted to the forces in 62 randomly displaced supercells, with Born charges found by perturbation theory with r²SCAN.", "The heat capacity is 1.31 MJ/(m³ K). In displacements as large as classical thermal motion's, the cubic forces are 27% of the harmonic ones. The strongest bonds set that figure, which says little of a loosely held atom. Over all the modes, most of which carry little heat, the phonons' widths are on average 14.3% of their frequencies. Four-phonon collisions make 16% of the scattering of those that carry the heat.", "Half of the heat is carried by phonons below 54 cm⁻¹, and nine tenths below 98, in a spectrum that reaches 269 and whose widest gap runs from 129 to 261. Half is carried by free paths of over 0.97 nm, in modes that hold 9.1% of the heat capacity. Half is carried by phonons that are faster than 1.1 km/s, and half by those that live longer than 0.81 ps. These medians follow whichever modes still carry the heat, so more scattering can raise them.", "By frequency, in steps of 20 cm⁻¹ from zero, the shares of the heat are 21, 15, 22, 19, 15 and 7%, with 1% above 120. By branch, counted from the lowest at each wavevector, the first 6 carry 5, 9, 4, 7, 3 and 1%, and the other 30 together 71%.", "These are the 8 modes with the largest shares of the heat on this mesh of 729 wavevectors, each with its number of equivalent wavevectors, its frequency, speed and lifetime, and their joint share: branch 4 at q = (1/9, 0, 0), ×6, 15 cm⁻¹, 2.8 km/s, 3.9 ps, 3.1%; branch 5 at q = (1/9, 1/9, 0), ×12, 20 cm⁻¹, 2.6 km/s, 1.4 ps, 1.6%; branch 2 at q = (1/9, 1/9, 0), ×12, 10 cm⁻¹, 1.2 km/s, 6.5 ps, 1.5%; branch 1 at q = (1/9, 0, 0), ×6, 4 cm⁻¹, 0.83 km/s, 15 ps, 1.1%; branch 2 at q = (1/9, 0, 0), ×6, 5 cm⁻¹, 0.84 km/s, 15 ps, 1.1%; branch 12 at q = (2/9, 2/9, 1/9), ×24, 48 cm⁻¹, 1.9 km/s, 0.86 ps, 0.7%; branch 13 at q = (4/9, 1/3, 1/3), ×24, 77 cm⁻¹, 1.8 km/s, 0.93 ps, 0.7%; branch 13 at q = (4/9, 4/9, 2/9), ×24, 76 cm⁻¹, 1.7 km/s, 0.95 ps, 0.7%. The modes nearest Γ also stand for the longer waves that the mesh misses, so their shares, and those of the lowest frequencies, depend on the mesh. The four-phonon rates are sampled at random, so the lifetime and share of a mode that is scattered mostly that way can be far off.", "It would be 10% higher without four-phonon scattering, the same with one isotope of each element, and 1% lower by relaxation times, which treat every collision as resisting the flow. Tunnelling between modes gives 56% of it, or 0.22 W/(m K), which is left out of the shares of the heat above. In grains of 100 nm, whose walls scatter every phonon, it is 0.39 W/(m K), or 98% as much. Of the heat in those grains, tunnelling aside, half is carried below 54 cm⁻¹ and nine tenths below 98, and the lowest three branches carry 17%. Tunnelling isn't calculated again for the mean values without four-phonon scattering, with one isotope of each element and in grains, but is held at 0.22 W/(m K).", "By the fitted force constants, the lowest optical mode at Γ is 12 cm⁻¹, with 50% of its kinetic energy on Se and 50% on Pb; and the lowest mode of the waves that double the cell, at R, is 6 cm⁻¹, with 66% of its kinetic energy on Pb and 34% on Se. Under 40 cm⁻¹ the fit can be off by tens of cm⁻¹, and can hide a weak instability.", "At 300 K its phonons are strongly damped. Heat then also shifts their frequencies, which is left out, and can change the value by a third or more.", "In its harmonic spectrum, by frozen waves, a mode at Γ or on the zone's boundary is too soft, beside the calculation's noise, to be sure of its frequency or that it's real.", "The remaining notes are on the crystal's structure and ground state.", "Another structure of this formula, one from the Materials Project in space group I4/mcm, lies 37 meV per atom below the crystal."]}, "run_times": {"this_property": ["Drawing of randomly displaced supercells: 1 s on 4 vCPUs (Intel Xeon).", "r²SCAN+rVV10 single point, 66 runs: from 9 s (36 atoms, 6 k-points) to 52 s (60 atoms, 12 k-points) on 16 vCPUs (AMD EPYC), summing to 25 min.", "r²SCAN DFPT permittivity and Born charges with their ground state (12 atoms, 54 k-points, 432-point k-mesh for the density and further k-points of its own for the field's response): 80 s on 16 vCPUs (AMD EPYC).", "phono3py and FourPhonon, phonon Boltzmann transport with three-phonon scattering and randomly sampled four-phonon processes, after a fit of force constants to given forces (12 atoms, 729 three-phonon q-points): 98 s on 16 vCPUs (AMD EPYC).", "Together these used 7.3 vCPU-hours."]}}